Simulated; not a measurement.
{"formula": "Sr6MgAg2", "space_group": "Immm", "property": "electric field gradients and quadrupole couplings", "method": {"name": "r²SCAN", "program": "dft", "known_error": "In our tests on 74 crystals, none a known magnet or with a U, 83 quadrupole couplings lay typically 10% from the measured ones, but small ones can be far off, and in four salts with nearly degenerate d orbitals Fe's Mössbauer splittings were mostly 1.6 to 3 times too large."}, "notes": ["The gradients are for atoms at rest. Vzz is the tensor's principal value of largest size. A coupling is the size of eQVzz/h, for the isotope's tabulated quadrupole moment Q (Stone, IAEA, INDC(NDS)-0833, 2021). A site's number counts its element's sites in the structure's order.", "The gradients are those of the magnetic state, whose order, uneven filling of the orbitals or slight distortion can give a site a gradient or an asymmetry that the structure's symmetry forbids. Where it makes a site's atoms differ, the largest is given. An NQR line leaves out the hyperfine field of that order, which would split it.", "The remaining notes are on the crystal's structure and ground state.", "r²SCAN can give a metal moments that are too large, or that the real one lacks, and can choose the wrong order."], "caution": "Some of these results are doubtful; see the notes after them.", "structure": {"cell": {"a": 10.729, "b": 11.132, "c": 12.103}, "sites": [["Sr", "8l", 0, 0.1905, 0.244], ["Sr", "8m", 0.3142, 0, 0.3362], ["Sr", "8n", 0.2886, 0.1795, 0], ["Mg", "2a", 0, 0, 0], ["Mg", "2c", 0.5, 0.5, 0], ["Ag", "4g", 0, 0.3116, 0], ["Ag", "4j", 0.5, 0, 0.1213]], "relaxed_in": "r²SCAN", "starting_structure": "a calculated one from the Alexandria database"}, "values": {"sites": {"Sr1": {"Vzz_1e21_V_per_m2": 2.68, "asymmetry": 0.83, "isotope": "87Sr", "quadrupole_coupling_size_MHz": 19.8, "highest_NQR_line_MHz": 3.1}, "Sr2": {"Vzz_1e21_V_per_m2": -1.71, "asymmetry": 0.15, "isotope": "87Sr", "quadrupole_coupling_size_MHz": 12.6, "highest_NQR_line_MHz": 2.1}, "Sr3": {"Vzz_1e21_V_per_m2": -3.18, "asymmetry": 0.09, "isotope": "87Sr", "quadrupole_coupling_size_MHz": 23.5, "highest_NQR_line_MHz": 3.91}, "Mg1": {"Vzz_1e21_V_per_m2": -0.1, "asymmetry": 0.98, "isotope": "25Mg", "quadrupole_coupling_size_MHz": 0.504, "highest_NQR_line_MHz": 0.134}, "Mg2": {"Vzz_1e21_V_per_m2": 0.22, "asymmetry": 0.51, "Vzz_axis": "along b", "isotope": "25Mg", "quadrupole_coupling_size_MHz": 1.04, "highest_NQR_line_MHz": 0.299}, "Ag1": {"Vzz_1e21_V_per_m2": 3.38, "asymmetry": 0.68}, "Ag2": {"Vzz_1e21_V_per_m2": 4.12, "asymmetry": 0.04}}}, "ground_state": {"method": "r²SCAN", "program": "dft", "energy_above_hull_meV_per_atom": 17, "magnetic_order": "ferromagnetic"}, "notes_on_the_results": {"notes": ["At Mg1, a coarser mesh of k-points changes the gradient by 27%.", "At Sr1, Sr2, Sr3, Ag1 and Ag2, a coarser mesh of k-points may change the gradient by up to a quarter, or by 0.04 × 10²¹ V/m² where it is small.", "Where the asymmetry is near 1, Vzz's sign and axis say little."]}, "run_times": {"this_property": ["r²SCAN single point with electric field gradients, with its SCF unconverged, 2 runs (18 atoms, 288 k-points, spin-polarised): 14 to 23 min each on 16 vCPUs (Intel Xeon).", "r²SCAN single point with electric field gradients (18 atoms, 288 k-points, spin-polarised): 24 min on 32 vCPUs (Intel Xeon).", "r²SCAN single point with electric field gradients (18 atoms, 5×5×5 k-mesh, spin-polarised): 16 min on 16 vCPUs (Intel Xeon).", "Together these used 27 vCPU-hours."]}}